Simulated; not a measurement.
{"formula": "SrGaF6", "space_group": "R-3m", "property": "band gap", "method": {"name": "HSE06, without phonons or spin–orbit coupling", "program": "dft", "known_error": "In our tests HSE06 and r²SCAN disagreed on which magnets are half-metals, as on Co₂MnSi and Co₂FeSi, and we have no test of one spin's gap against measurement."}, "notes": ["HSE06 exaggerates a metal's splitting of the spins, and can make a half-metal of one that really has no such gap, or no moments.", "The calculation keeps the crystal's symmetry, so it could miss a gap that needs orbitals or charges to order, or atoms to pair.", "The remaining notes are on the crystal's structure and ground state.", "r²SCAN can give a metal moments that are too large, or that the real one lacks, and can choose the wrong order."], "caution": "The crystal's structure or ground state is in some doubt; see the notes after the results.", "structure": {"cell": {"a": 7.032, "c": 7.082}, "sites": [["Sr", "3a", 0, 0, 0], ["Ga", "3b", 0, 0, 0.5], ["F", "18h", 0.1216, 0.8784, 0.6639]], "relaxed_in": "r²SCAN", "starting_structure": "a calculated one from the Alexandria database"}, "values": {"band_gap_eV": 0.0, "gap_of_one_spin_eV": 9.4, "sizes_of_the_largest_moments_within_atomic_spheres_μB": {"F": 0.17}}, "ground_state": {"method": "r²SCAN", "program": "dft", "energy_above_hull_meV_per_atom": 108, "band_gap_eV": 0.0, "magnetic_order": "ferromagnetic", "kind_of_order_is_decided_in_this_method": false}, "notes_on_the_results": {"notes": ["The bands touch, cross or nearly do, so any gap is under 0.05 eV.", "The band edges aren't followed once the gap has closed, so how far the bands overlap or have crossed is unknown.", "It is a half-metal in HSE06: the majority spin has a gap of 9.40 eV, with the Fermi level about 1.0 eV above the gap's lower edge.", "In r²SCAN it is a half-metal too.", "The remaining notes are on the crystal's structure and ground state.", "The magnetic order is undecided, since the lowest states are too close to rank with confidence.", "The crystal's carriers and moments are those of holes in its anions' p bands. A functional without exact exchange spreads such holes too far, and so can a hybrid on the same symmetric structure. A real crystal would probably trap them, on single anions or in bonds between two, and not be a magnetic metal."]}, "run_times": {"this_property": ["HSE06 single point with band energies (8 atoms, 175 k-points, bands at 10 k-points, spin-polarised): 34 s on 16 vCPUs (AMD EPYC)."]}}